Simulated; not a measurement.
{"formula": "Y3O2F5", "space_group": "Pnma", "property": "spin–orbit splittings at the band edges", "method": {"name": "r²SCAN with spin–orbit coupling", "program": "dft", "known_error": "In our tests on 11 semiconductors with no atom heavier than tellurium, r²SCAN's split-off energies were typically 5% under the measured ones (in Carrier and Wei, arXiv:cond-mat/0403409), while its gaps are usually too narrow, and its spin splittings have had only one test against measurement (Sakano et al., arXiv:1205.3005)."}, "notes": ["The bands, and so the gap, were made self-consistent with spin–orbit coupling, with no atom moved.", "The crystal has an inversion, which with time reversal keeps every level twofold, so no band's spins are split.", "The remaining notes are on the crystal's structure and ground state.", "The gap of a halide in r²SCAN is typically 25 to 35% too narrow, by our tests."], "values": {"r²SCAN_gap_without_the_coupling_eV": 6.49, "r²SCAN_gap_with_the_coupling_eV": 6.49, "valence_top_at": "Γ", "conduction_bottom_at": "Γ", "valence_spin_splitting_meV": 0, "valence_spin_splitting_coefficient_α_eV_Å": 0, "conduction_spin_splitting_meV": 0, "conduction_spin_splitting_coefficient_α_eV_Å": 0}, "structure": {"cell": {"a": 5.633, "b": 17.103, "c": 5.382}, "sites": [["Y", "4c", 0.2382, 0.25, 0.041], ["Y", "8d", 0.1759, 0.0973, 0.4626], ["O", "8d", 0.0365, 0.6682, 0.7962], ["F", "4c", 0.1156, 0.25, 0.6363], ["F", "8d", 0.112, 0.5132, 0.7168], ["F", "8d", 0.1638, 0.6264, 0.3278]], "relaxed_in": "r²SCAN", "starting_structure": "a guess, made by putting other elements into another crystal's structure, and relaxing or resizing it with learned potentials"}, "ground_state": {"method": "r²SCAN", "program": "dft", "energy_above_hull_meV_per_atom": 0, "magnetic_order": "none"}, "notes_on_the_results": {"notes": ["Without the coupling, neither edge is a threefold level that lies clear of the other bands, so no split-off energy is given."]}, "run_times": {"this_property": ["r²SCAN+SOC single point with band energies (40 atoms, 18 k-points, with a search for the band edges over many further k-points): 58 s on 16 vCPUs (AMD EPYC)."]}}